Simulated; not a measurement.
{"material": "amorphous Al₄₇Si₃₃Sr₂₀ oxide", "family": "silicate glasses and oxynitrides", "design": {"base": "Al", "second": "Si", "second_percent": 33, "third": "Sr", "third_percent": 20, "fourth": null, "fourth_percent": 0, "nitrogen": 0}, "nominal_atomic_percent": {"Al": 18.32, "O": 61.01, "Si": 12.87, "Sr": 7.8}, "method": "One cell of this glass, which learned potentials quenched from the melt and DFT then relaxed. One cell's values scatter about the glass's. Springs kept the hot anions from pairing. So fast a quench leaves more disorder than a real glass has, and the composition may really crystallise or unmix. VASP then calculated the cells in r²SCAN+rVV10 at one k-point, without spin. A cell counts as relaxed if no force is over 0.15 eV/Å. A learned potential proposes how the ions follow a strain or a field, and directions in which it slides are pinned. That can leave one cell's modulus a fifth too high. The moduli are Voigt's averages, an upper bound. Neighbours are counted within 1.32 times the cation's usual distance to its three nearest anions, and their means are over the cations. The mean bond length averages each kind of bond's median. The formation energy is from the elements' crystals and molecules, whose runs had their own cutoff and k-meshes, with no correction. The electrons' responses are plain r²SCAN's. The spectrum is of independent electrons on a finer mesh, with the empty bands raised by HSE06's shift. Tauc's line is fitted where α is 30,000 to 200,000 per cm, and no gap is given where it ends well below the cells' lowest transitions. The index is at 633 nm, from ε∞ in a finite field, with that spectrum's dispersion.", "check_against_measurements": {"summary": "Against measurements on dense films and bulk glasses of oxides and oxynitrides, this method's mean error, and its root-mean-square error in a change, were: density 1% low and 5% (45 cases); Young's modulus 18% low and 21% (29 cases); index 1% high and 3% (34 cases); dielectric constant κ 3% low and 37% (76 cases); Tauc gap 13% low and 23% (31 cases, and 1 with no value). Over amorphous materials of all sorts, they were 1% high and 2% for 50 bond lengths, and 1% high and 13% for 53 coordination numbers. No formation energy or thermal conductivity was compared.", "properties": {"density": {"bar": "met", "least_change_taken_as_resolved": "12%"}, "Young's modulus": {"bar": "missed, with an error in a change of 21% (23% among films), against a bar of 11% and 64% for predicting no change", "least_change_taken_as_resolved": "26%"}, "refractive index": {"bar": "missed, with an error in a change of 4.1% among films, against a bar of 3.5% and 19% for predicting no change", "least_change_taken_as_resolved": "7%"}, "dielectric constant κ": {"bar": "missed, with an error in a change of 37% (45% among films), against a bar of 15% and 90% for predicting no change", "least_change_taken_as_resolved": "45%"}, "Tauc gap": {"bar": "missed, with an error in a change of 23%, against a bar of 9% and 39% for predicting no change", "least_change_taken_as_resolved": "26%"}, "mean bond length": {"bar": "missed, with an error in a change of 2.7% among films, against a bar of 2% and 22% for predicting no change", "least_change_taken_as_resolved": "4%"}, "mean coordination number": {"bar": "missed, with an error in a change of 13% (15% among films), against a bar of 10% and 69% for predicting no change", "least_change_taken_as_resolved": "17%"}}}, "atoms_in_the_cell": {"Al": 18, "O": 61, "Si": 13, "Sr": 8}, "density_g_per_cm3": 3.023, "youngs_modulus_gpa": 71.906, "mean_coordination": 4.487, "mean_bond_length_angstrom": 1.945, "formation_energy_ev_per_atom": -3.184, "static_dielectric_constant": 8.491, "refractive_index": 1.593, "tauc_gap_ev": 5.989, "bulk_modulus_gpa": 55.155, "shear_modulus_gpa": 28.029, "electronic_dielectric_constant": 2.5, "hse06_gap_between_levels_at_gamma_ev": 4.666, "failures": [], "structure_from_the_learned_potential": {"cubic_cell_side_angstrom": 11.137, "positions_angstrom": {"Al": [[6.844, 1.113, 7.987], [9.062, 4.261, 4.64], [10.669, 9.266, 1.205], [2.783, 9.887, 1.753], [0.693, 0.815, 2.221], [9.508, 0.907, 4.488], [10.906, 5.208, 7.856], [4.513, 1.354, 1.388], [1.759, 7.29, 6.042], [10.261, 7.135, 5.842], [1.793, 5.107, 9.863], [6.396, 5.262, 6.304], [3.355, 4.826, 5.027], [6.086, 3.36, 4.527], [8.974, 10.0, 6.844], [4.11, 0.107, 4.214], [3.717, 0.763, 7.31], [7.793, 10.129, 2.37]], "O": [[9.527, 2.592, 4.888], [6.728, 4.78, 7.94], [6.155, 3.774, 2.854], [8.343, 2.152, 11.031], [3.065, 4.461, 8.746], [0.741, 3.736, 7.882], [3.205, 0.405, 5.684], [1.315, 9.574, 9.377], [7.349, 4.474, 0.653], [9.378, 9.561, 2.3], [2.955, 5.943, 10.929], [7.914, 0.074, 3.97], [7.56, 7.842, 0.081], [7.979, 2.419, 8.066], [0.509, 6.312, 6.752], [5.053, 4.582, 5.405], [3.49, 2.848, 1.128], [7.245, 11.089, 1.021], [9.881, 5.792, 4.806], [6.688, 6.317, 2.32], [3.567, 8.225, 9.681], [6.301, 1.806, 5.21], [2.866, 8.253, 1.185], [2.069, 1.664, 2.925], [9.992, 0.002, 5.945], [8.635, 4.462, 9.647], [8.713, 4.563, 2.891], [10.907, 7.57, 1.008], [8.85, 8.515, 5.776], [9.463, 4.305, 7.273], [6.616, 6.987, 6.164], [5.135, 7.297, 0.422], [2.431, 8.451, 7.179], [1.041, 10.301, 1.638], [5.22, 1.445, 7.741], [1.107, 3.934, 1.986], [2.595, 3.782, 6.128], [3.051, 6.551, 5.128], [10.815, 0.521, 3.511], [7.484, 8.826, 7.926], [6.483, 8.841, 2.346], [2.563, 1.915, 8.008], [11.11, 0.664, 9.113], [7.077, 0.332, 9.566], [3.58, 10.488, 8.428], [5.714, 1.862, 0.144], [10.231, 9.795, 10.701], [3.179, 4.184, 3.442], [0.219, 1.718, 0.819], [0.322, 5.897, 9.384], [7.437, 4.305, 5.287], [9.141, 6.768, 7.427], [10.049, 4.072, 0.597], [10.088, 9.532, 8.124], [3.623, 11.084, 0.768], [5.576, 10.368, 4.906], [4.83, 1.171, 3.06], [1.305, 3.572, 10.571], [0.491, 8.029, 5.012], [3.246, 9.879, 3.46], [7.489, 0.016, 6.643]], "Si": [[6.759, 0.29, 5.15], [7.907, 7.683, 6.894], [6.564, 7.589, 1.282], [10.91, 10.245, 9.317], [8.614, 3.727, 11.079], [0.339, 3.308, 0.672], [2.679, 9.152, 8.604], [2.319, 3.479, 7.652], [7.124, 1.064, 11.029], [3.536, 7.431, 0.014], [2.532, 3.144, 2.441], [8.141, 4.017, 8.15], [7.258, 4.773, 2.276]], "Sr": [[6.041, 9.279, 9.783], [4.898, 4.147, 10.553], [4.973, 8.066, 4.278], [9.648, 7.397, 10.052], [2.058, 1.054, 10.232], [11.132, 6.162, 2.747], [1.094, 10.339, 4.997], [10.385, 1.997, 7.297]]}}, "structure_relaxed_by_dft": {"cubic_cell_side_angstrom": 11.157, "positions_angstrom": {"Al": [[6.87, 1.146, 7.975], [9.179, 4.263, 4.475], [10.68, 9.244, 1.173], [2.736, 9.937, 1.8], [0.578, 0.784, 2.244], [9.511, 0.909, 4.502], [11.034, 5.161, 7.851], [4.446, 1.385, 1.451], [1.787, 7.294, 6.098], [10.295, 7.087, 5.761], [1.792, 5.068, 9.97], [6.5, 5.338, 6.156], [3.415, 4.831, 5.081], [6.158, 3.407, 4.443], [8.988, 10.006, 6.831], [4.058, 0.13, 4.281], [3.751, 0.717, 7.377], [7.765, 10.182, 2.354]], "O": [[9.623, 2.604, 4.842], [6.807, 4.847, 7.781], [6.079, 3.833, 2.761], [8.239, 2.21, 11.045], [3.111, 4.391, 8.946], [0.859, 3.708, 7.855], [3.166, 0.386, 5.767], [1.384, 9.614, 9.376], [7.292, 4.573, 0.597], [9.332, 9.618, 2.15], [2.865, 5.966, 11.077], [7.921, 0.067, 3.964], [7.497, 7.844, 0.04], [8.003, 2.453, 8.041], [0.522, 6.288, 6.726], [5.148, 4.683, 5.247], [3.395, 2.866, 1.23], [7.17, 0.008, 1.041], [10.069, 5.764, 4.625], [6.794, 6.367, 2.363], [3.595, 8.212, 9.799], [6.397, 1.871, 5.147], [2.869, 8.275, 1.295], [1.912, 1.673, 2.981], [9.978, 0.053, 5.987], [8.552, 4.52, 9.623], [8.693, 4.402, 2.775], [10.99, 7.544, 1.13], [8.909, 8.569, 5.664], [9.578, 4.296, 7.331], [6.619, 7.081, 6.04], [5.098, 7.197, 0.55], [2.508, 8.373, 7.269], [0.999, 10.335, 1.565], [5.256, 1.447, 7.654], [0.993, 3.955, 2.009], [2.911, 3.772, 6.309], [3.033, 6.549, 5.121], [10.786, 0.364, 3.549], [7.577, 8.896, 7.809], [6.463, 8.883, 2.335], [2.612, 1.847, 8.139], [11.075, 0.591, 9.162], [7.015, 0.385, 9.585], [3.718, 10.418, 8.451], [5.62, 1.901, 0.184], [10.274, 9.601, 10.63], [2.965, 4.219, 3.534], [0.063, 1.738, 0.89], [0.365, 5.865, 9.386], [7.545, 4.376, 5.146], [9.116, 6.734, 7.229], [9.992, 4.119, 0.494], [10.213, 9.494, 8.007], [3.575, 11.134, 0.83], [5.558, 10.442, 4.915], [4.718, 1.238, 3.135], [1.231, 3.54, 10.634], [0.554, 8.043, 5.034], [3.178, 9.936, 3.512], [7.499, 0.046, 6.636]], "Si": [[6.769, 0.328, 5.147], [7.943, 7.737, 6.753], [6.563, 7.605, 1.301], [10.948, 10.161, 9.278], [8.538, 3.781, 11.052], [0.223, 3.325, 0.702], [2.757, 9.13, 8.669], [2.451, 3.427, 7.779], [7.029, 1.108, 11.058], [3.521, 7.432, 0.114], [2.392, 3.147, 2.509], [8.177, 4.058, 8.097], [7.257, 4.794, 2.238]], "Sr": [[6.114, 9.281, 9.694], [4.835, 4.241, 10.872], [4.966, 8.118, 4.27], [9.68, 7.176, 10.277], [1.964, 1.041, 10.338], [0.64, 6.371, 2.917], [1.049, 10.38, 5.138], [10.434, 1.994, 7.341]]}}, "run_times": ["melt and quench on the learned potential PET-MAD-S 1.6 (with VASP's single points, to correct its pressure), 6 runs (97 to 100 atoms): 6,417 to 7,114 s each on 4 vCPUs (AMD EPYC).", "r²SCAN+rVV10 relaxation in VASP, 6 runs (97 to 100 atoms): 245 to 1,339 s each on 16 vCPUs (AMD EPYC, Intel Xeon).", "r²SCAN response to a field in VASP, 4 runs (97 to 100 atoms): 1,261 to 1,835 s each on 16 vCPUs (AMD EPYC).", "r²SCAN+rVV10 force constants in VASP, 4 runs (97 to 100 atoms): 495 to 776 s each on 16 vCPUs (AMD EPYC, Intel Xeon).", "r²SCAN+rVV10 elastic constants in VASP, 6 runs (97 to 100 atoms): 726 to 1,930 s each on 16 vCPUs (AMD EPYC, Intel Xeon).", "HSE06 levels in VASP, 4 runs (97 to 100 atoms): 166 to 195 s each on 16 vCPUs (AMD EPYC).", "r²SCAN optical spectrum in VASP, 4 runs (97 to 100 atoms): 583 to 700 s each on 16 vCPUs (AMD EPYC).", "r²SCAN response to a field in VASP (again, by damped steps, as the Born charges had missed their sum rule) (97 atoms): 1,118 s on 16 vCPUs (Intel Xeon)."]}